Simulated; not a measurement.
{"formula": "AgPd(CO3)2", "space_group": "P-1", "property": "altermagnetism and spin splitting", "method": {"name": "r²SCAN", "program": "dft", "known_error": "Its classing of a given order agreed with a second analysis for all 137 antiferromagnets in our tests, so it is as sure as the calculated order and structure."}, "notes": ["These values belong to the calculated collinear order, which may well not be the real one, and another order would have others.", "The remaining notes are on the crystal's structure and ground state.", "r²SCAN can choose the wrong magnetic order, or give one to a crystal that really has none."], "caution": "The crystal's structure or ground state is in some doubt; see the notes after the results.", "values": {"is_altermagnet": false, "largest_spin_moment_within_a_sphere_μB": 0.6}, "structure": {"cell": {"a": 4.706, "b": 4.871, "c": 6.176, "alpha": 90.59, "beta": 111.68, "gamma": 118.52}, "sites": [["Ag", "1a", 0, 0, 0], ["Pd", "1g", 0, 0.5, 0.5], ["C", "2i", 0.4827, 0.2512, 0.7128], ["O", "2i", 0.2176, 0.2694, 0.7149], ["O", "2i", 0.2491, 0.4922, 0.2918], ["O", "2i", 0.4815, 0.9921, 0.7298]], "relaxed_in": "r²SCAN", "starting_structure": "a calculated one from the Alexandria database"}, "ground_state": {"method": "r²SCAN", "program": "dft", "energy_above_hull_meV_per_atom": 34, "magnetic_order": "antiferromagnetic", "kind_of_order_is_decided_in_this_method": false}, "notes_on_the_results": {"notes": ["In the calculated order, spins are opposed in all of the Pd–Pd pairs at 4.71 Å and in all at 4.87 Å. The real crystal's pattern can be another.", "It isn't an altermagnet, since a translation takes one spin's atoms to the other's, which makes the two spins' bands the same at every k-point. None of the orders that were searched is one.", "The remaining notes are on the crystal's structure and ground state.", "The crystal's relaxation began in space group R-3 with 10 atoms in the primitive cell, and didn't keep that symmetry.", "The magnetic order is undecided, since the lowest states are too close to rank with confidence.", "Without a U, the gap in r²SCAN of a compound with moments on an open d shell can be several times too narrow."]}}